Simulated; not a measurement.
{"formula": "LaRu2PN", "space_group": "Cmcm", "property": "Bader charges", "method": {"name": "r²SCAN, with Bader's analysis of the density", "program": "our DFT code", "known_error": "In our tests on over 100 crystals, our DFT code's and VASP's mean charges of an element differed by 0.01 e in the median, and by about 0.3 e at most, in perchlorates, where our DFT code's match a calculation with all the electrons."}, "notes": ["A Bader charge is not an oxidation state: in a salt it's usually smaller, and in an alloy it also counts how the atoms share the space.", "Our own script averages the atoms' charges, and gives any maximum of the density on a bond between two like atoms of a non-metal or metalloid to those atoms.", "Electrons between the atoms, as in an electride, count as an atom's unless the density has a maximum there."], "structure": {"cell": {"a": 3.805, "b": 11.257, "c": 7.098}, "sites": [["La", "4c", 0, 0.4571, 0.25], ["Ru", "8f", 0, 0.1688, 0.0535], ["P", "4c", 0, 0.7287, 0.25], ["N", "4a", 0, 0, 0]], "relaxed_in": "r²SCAN", "starting_structure": "a calculated one, made by putting other elements into a structure from the Materials Project or the Crystallography Open Database and relaxing it with the learned potential PET-OMat"}, "values": {"mean_charges_e": {"La": 1.67, "Ru": 0.12, "P": -0.55, "N": -1.36}, "mean_basin_volumes_Å3": {"La": 18.6, "Ru": 15.5, "P": 15.2, "N": 11.2}}, "ground_state": {"method": "r²SCAN", "program": "our DFT code", "energy_above_hull_meV_per_atom": 188, "magnetic_order": "none"}, "run_times": {"this_property": ["Our DFT code, r²SCAN single point with Bader charges (10 atoms, 540 k-points): 33 s on 4 vCPUs (AMD EPYC)."]}}